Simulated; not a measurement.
{"formula": "Co2CrO5", "space_group": "C2/c", "property": "band gap", "method": {"name": "HSE06, without phonons or spin–orbit coupling", "program": "dft", "known_error": "In our tests on 44 magnetic insulators of 3d metals, HSE06 missed the measured gap, mostly an edge of absorption, by 0.7 eV on average, and was usually too wide."}, "notes": ["Whether the gap is direct is judged in the zone of the magnetic cell, which is twice as large as the crystal's primitive cell and folds its bands.", "If this gap lies between the filled and the empty d levels of Co, HSE06 may overstate it, since in pyrite it sets such levels over 1 eV farther apart than GW does (Zhang and Jiang, 2021, Front. Chem. 9, 747972).", "The remaining notes are on the crystal's structure and ground state.", "r²SCAN+U can choose the wrong magnetic order, or give one to a crystal that really has none."], "structure": {"cell": {"a": 9.284, "b": 4.89, "c": 6.881, "beta": 111.79}, "sites": [["Co", "8f", 0.12, 0.4926, 0.2079], ["Cr", "4a", 0, 0, 0], ["O", "4e", 0, 0.7996, 0.25], ["O", "8f", 0.0852, 0.3453, 0.4439], ["O", "8f", 0.1882, 0.1522, 0.153]], "relaxed_in": "r²SCAN+U (U = 2.3 eV on Co and 1 eV on Cr)", "starting_structure": "a calculated one from the Open Quantum Materials Database"}, "values": {"band_gap_eV": 1.53, "gap_type": "direct", "least_direct_gap_eV": 1.53, "sizes_of_the_largest_moments_within_atomic_spheres_μB": {"Cr": 1.83, "O": 0.14}}, "ground_state": {"method": "r²SCAN+U", "program": "dft", "energy_above_hull_meV_per_atom": 96, "band_gap_eV": 0.65, "magnetic_order": "antiferromagnetic"}, "run_times": {"this_property": ["HSE06 single point with band energies (32 atoms, 24 k-points, bands at 6 k-points, spin-polarised): 2.5 min on 16 vCPUs (AMD EPYC)."]}}